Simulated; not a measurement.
{"formula": "MgNi2", "space_group": "P6_3/mmc", "property": "optical response and colour of a metal", "method": {"name": "r²SCAN", "program": "dft", "known_error": "In our tests on 21 metals, its reflectance near 633 nm missed the measured one by 4 percentage points in the median, but by 19 to 28 in copper, TiN and AuAl₂, and in an earlier test by 38 in VN."}, "notes": ["The spectrum is that of independent particles, without local fields or spin–orbit coupling. The free electrons' damping isn't calculated, but taken as 0.1 eV. The transitions between bands are smeared by 0.1 eV, and their lifetimes, which would smooth peaks and dips, are left out.", "A reflectance is a flat surface's at normal incidence, and the colour is that of its mirror reflection in daylight. They and ε are means over polarisations. The film is free-standing and has that mean ε, and the sunlight is AM1.5G. The sphere is far smaller than the wavelength, and a value for a range is a mean over photon energy.", "These are the figures of the magnetic order that is given, and can change much with that order. The plasma energy and colour can be far off if the moments are false.", "The lowest plasmon is taken as the first energy at which ε₁ rises through zero with an ε₂ under 2, or under 5 if that zero is sharp. The strongest peak of energy loss can lie far higher. Over 8 eV ε₁ often grazes zero, so the plasmon can be many eV wide, and another zero could have counted. Its energy hasn't been tested against measurement.", "The remaining notes are on the crystal's structure and ground state.", "A crystal with this formula and space group has been made, but this one began from another, predicted structure, and needn't have the same arrangement of atoms."], "caution": "The crystal's structure or ground state is in some doubt; see the notes after the results.", "structure": {"cell": {"a": 4.778, "c": 7.788}, "sites": [["Mg", "4f", "1/3", "2/3", 0.0638], ["Ni", "2a", 0, 0, 0], ["Ni", "6h", 0.8306, 0.6612, 0.25]], "relaxed_in": "r²SCAN", "starting_structure": "a calculated one from the Alexandria database"}, "values": {"unscreened_plasma_energy_of_free_electrons_eV": 4.21, "least_unscreened_plasma_energy_over_polarisations_eV": 3.71, "polarisation_of_plasmon_and_onset": "across c", "lowest_plasmon_eV": 10.9, "interband_onset_eV": null, "reflectance_percent": {"450 nm": 59, "550 nm": 63, "633 nm": 65, "650 nm": 64}, "permittivity_at_633_nm": {"ε1": -9.3, "ε2": 21}, "interband_ε2": {"0.5 eV": 95, "0.75 eV": 58, "1 eV": 36, "1.25 eV": 27, "1.5 eV": 23, "2 eV": 20, "3 eV": 8.9, "5 eV": 5.9}, "plasmonic_quality_−ε1/ε2_at_633_nm": 0.44, "colour_CIELAB": {"L*": 84, "a*": 0, "b*": 5, "C*": 5}, "sunlight_absorbed_by_an_opaque_piece_percent": 34, "daylight_through_a_10_nm_film_percent": 25, "width_of_hyperbolic_range_eV": 0.0, "absorption_of_a_small_sphere_in_water_um2_per_um3": {"400 to 700 nm": 20, "700 to 1350 nm": 4.7}, "mean_interband_ε2_from_800_to_2500_nm": 44}, "ground_state": {"method": "r²SCAN", "program": "dft", "energy_above_hull_meV_per_atom": 0, "magnetic_order": "ferromagnetic", "kind_of_order_is_decided_in_this_method": false}, "notes_on_the_results": {"notes": ["The free electrons' plasma energy is 4.21 eV (4.4 across c and 3.7 along c). The plasmon is given for light polarised across c, where the crystal conducts best. With the transitions between bands, the lowest plasmon lies at 10.90 eV, where that polarisation's ε₁ rises through zero and ε₂, with the free electrons' part, is 1.4.", "Up to 8 eV, the mean ε₂ of the transitions between bands has a local peak of 10 at 4.4 eV. For light polarised across c, the ε₂ of the transitions between bands is already over 1 at 0.3 eV, the lowest energy that is looked at, so no onset is given. A clear window, in which it stays under 1 just above the plasmon, is looked for only where the plasmon lies under 5 eV.", "At 633 nm, depending on the polarisation, it reflects 66% across c and 62% along c, a contrast of 4 points.", "Between 0.5 and 5 eV, a small sphere of it in water absorbs with its most prominent peak at 3.64 eV, where its cross-section for each volume is 48 μm² per μm³ and ε is −2.1 + 6.2i for the polarisation that absorbs most. By 5 eV that cross-section has risen further, to 84. The sphere's plasmon needs ε₁ near −3.5 and a small ε₂.", "From 3.88 eV to 4.42 eV, ε₁ is negative for one polarisation and positive for another, and that is the widest of several such stretches. But to count as hyperbolic it has to be larger in size than ε₂ in both, and no such range is 0.05 eV wide. Within that stretch it comes nearest at 4.12 eV, where ε is −1.8 + 10i across c and 1.7 + 9.1i along c.", "The remaining notes are on the crystal's structure and ground state.", "The magnetic order is undecided, since the lowest states are too close to rank with confidence. DFT often gives a metal weak moments that the real one lacks, so this one's may not be real."]}, "run_times": {"this_property": ["r²SCAN single point with independent-particle optics (12 atoms, 756 k-points, 186 bands, k·p interpolation between the k-points, spin-polarised): 1.8 min on 16 vCPUs (Intel Xeon)."]}}